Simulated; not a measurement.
{"material": "TaB₂ on 6H-SiC(000-1)", "family": "contacts to silicon carbide", "design": {"semiconductor": "6H-SiC", "face": "(000-1)", "contact": "TaB2"}, "name": "TaB₂ on 6H-SiC(000-1)", "semiconductor": "6H-SiC", "semiconductor_face": "(000-1)", "contact": "TaB2", "contact_structure": "AlB₂ type", "contact_space_group": "P6/mmm", "spin": "none, so any magnetic order is left out", "terminating_element": null, "segregated_element": null, "method": "Periodic cells of alternating semiconductor and contact, each with two interfaces and its own orientation of the contact, which takes the strain. The learned potential PET-MAD chose each cell's endings and arrangement. Our DFT code then relaxed all but the semiconductor's middle in r²SCAN (PAW, 480 eV). A barrier joins r²SCAN's Fermi level to the bulk's HSE06 band edges through the electrostatic potential in that middle, with spin–orbit coupling in the valence edge. It is the named face's, and the interface energy is the mean of that face's and the opposite one's. The interface energy is against the bulk semiconductor and the strained contact, whose strain energy is the learned potential's, at the chemical potentials given, which are in the middle of any range that is left free, and against the pure element for any added atoms. That with no reservoir has each cell at the potentials that favour it least, of those that the two crystals allow. A relaxation has settled once its forces are under 0.12 eV/Å and the next step promises under 0.03 eV, or once they are under 0.35 eV/Å and two steps have gained under 0.03 eV.", "check_against_measurements": {"summary": "This method failed its comparison with measurements on such contacts. Against 8 published barriers of cleanly laid or reacted contacts on bare 6H-SiC, it was 0.39 eV off (root mean square), and 0.18 eV too high on average. Seven more, on oxygen-covered 3C-SiC, were 0.71 eV too low. Over all 15, the difference between two contacts was 0.51 eV off, which is worse than the 0.41 eV of predicting none, and had the right sign in only 12 of 23 pairs that differ by 0.2 eV or more. Most compounds, and interface energies, are unchecked. The calculated gaps are 0.11 to 0.14 eV under the measured ones in Hara's thesis (Kyoto University). So these values are this method's, and aren't known to be a real contact's.", "properties": {}}, "notes": ["with one cell, the barrier is that of the arrangement found, and another search could give a different one", "on this polar face the barrier is rough, as the potential's slope in the semiconductor's middle is followed in a straight line to the face", "every interface is clean and at 0 K; the search lets the outer 3 to 4 Å of each crystal mix, which for a reactive metal can take up most or all of the contact, as that may be only 11 Å thick", "the search is short and can miss the lowest arrangement, and the barriers have no image lowering or band bending", "the k-mesh is shifted to leave out the zone's centre, so states at a band's very edge aren't sampled; a negative barrier means that the Fermi level lies in the band, and its size is rough", "VASP supplied the band edges' small steps from the k-mesh to the true extrema, and the spin–orbit shift", "the search could add or remove outer atoms, so the element that meets the contact needn't be the one that usually ends this face"], "electron_barrier_eV": 0.25, "hole_barrier_eV": 2.66, "hse06_band_gap_eV": 2.91, "interface_energy_J_per_m2": 1.39, "interface_energy_with_no_reservoir_J_per_m2": 2.74, "values_are": "means over the cells", "cells_without_a_result": 0, "barrier_standard_error_eV": 0.27, "barrier_standard_error_is": "from the 0.27 eV by which such a contact's cells usually scatter", "chemical_potentials_against_the_elements_eV": {"Si": -0.36, "C": -0.36, "Ta": -1.02, "B": -0.51}, "cells": [{"contact_face": "(0001)", "contact_strains_percent": [-0.4, -0.4], "area_angstrom2": 24.6, "formula": "C24B24Si27Ta15", "electron_barrier_eV": 0.25, "hole_barrier_eV": 2.66, "interface_energy_J_per_m2": 1.39, "rough_electron_barrier_at_the_opposite_face_eV": 0.0, "k_mesh": [6, 6, 1], "largest_force_eV_per_angstrom": 0.057, "relaxation_settled": true, "thickest_mixed_layer_angstrom": 0.0, "contact_atoms": 39, "contact_atoms_over_3.6_angstrom_from_the_semiconductors": 30, "structure_from_the_learned_potential": {"lattice_angstrom": [[4.615, 2.664, 0.0], [-4.615, 2.664, 0.0], [1.542, 0.886, 37.17]], "species": ["B", "B", "B", "B", "B", "B", "Ta", "Ta", "Ta", "Si", "Si", "Si", "C", "C", "C", "Si", "Si", "Si", "C", "C", "C", "Si", "Si", "Si", "C", "C", "C", "Si", "Si", "Si", "C", "C", "C", "Si", "Si", "Si", "C", "C", "C", "Si", "Si", "Si", "C", "C", "C", "Si", "Si", "Si", "C", "C", "C", "Si", "Si", "Si", "C", "C", "C", "Si", "Si", "Si", "Ta", "Ta", "Ta", "B", "B", "B", "B", "B", "B", "Ta", "Ta", "Ta", "B", "B", "B", "B", "B", "B", "Ta", "Ta", "Ta", "B", "B", "B", "B", "B", "B", "Ta", "Ta", "Ta"], "cartesian_positions_angstrom": [[-3.076, 1.781, -13.982], [3.077, 1.781, -13.982], [0.001, 1.781, -13.982], [1.539, 2.668, -13.966], [0.001, 0.004, -13.966], [-1.538, 2.668, -13.966], [1.539, 0.892, -12.399], [-1.538, 0.892, -12.399], [0.0, 3.557, -12.399], [3.074, 1.778, -10.358], [-0.003, 1.778, -10.358], [1.536, 4.442, -10.358], [1.535, 0.889, -9.768], [3.074, 3.554, -9.768], [-0.003, 3.554, -9.768], [-0.001, 3.554, -7.857], [-3.077, 3.554, -7.857], [3.076, 3.553, -7.857], [1.537, 2.666, -7.262], [-1.539, 2.665, -7.263], [0.0, 5.33, -7.263], [-1.538, 2.665, -5.344], [0.001, 0.001, -5.344], [1.539, 2.665, -5.343], [1.539, 0.888, -4.731], [-1.538, 0.888, -4.731], [0.0, 3.553, -4.731], [1.538, 0.888, -2.831], [-1.538, 0.888, -2.831], [0.0, 3.553, -2.831], [0.0, 1.776, -2.204], [1.538, 4.441, -2.204], [-1.538, 4.441, -2.204], [0.0, 1.776, -0.317], [1.538, 4.441, -0.317], [-1.538, 4.441, -0.317], [-1.538, 2.664, 0.307], [0.0, 0.0, 0.307], [1.538, 2.664, 0.307], [-1.538, 2.664, 2.2], [0.0, 0.0, 2.2], [1.538, 2.664, 2.2], [0.0, 1.776, 2.831], [1.538, 4.441, 2.831], [-1.538, 4.441, 2.831], [-0.001, 1.774, 4.71], [1.538, 4.438, 4.71], [-1.539, 4.438, 4.71], [1.537, 0.885, 5.351], [-1.539, 0.885, 5.351], [-0.0, 3.55, 5.351], [-1.539, 0.885, 7.226], [1.538, 0.884, 7.227], [0.0, 3.549, 7.227], [1.539, 2.661, 7.862], [-1.538, 2.662, 7.862], [-0.001, -0.003, 7.862], [-1.536, 2.662, 9.718], [1.544, 2.664, 9.718], [0.002, 0.001, 9.718], [-3.071, 1.778, 11.613], [0.006, 1.778, 11.613], [-1.532, 4.442, 11.613], [-1.533, 0.889, 13.214], [1.544, 0.889, 13.214], [0.006, 3.553, 13.214], [1.544, 2.666, 13.232], [0.005, 0.001, 13.232], [-1.533, 2.666, 13.232], [-3.071, 1.777, 14.891], [3.083, 1.777, 14.891], [0.006, 1.777, 14.891], [0.006, 3.554, 16.55], [1.544, 0.889, 16.55], [-1.533, 0.889, 16.55], [1.544, 2.666, 16.55], [-1.533, 2.666, 16.55], [0.005, 0.001, 16.55], [-3.071, 1.777, 18.209], [3.082, 1.777, 18.209], [0.006, 1.777, 18.209], [0.005, 3.554, 19.882], [1.544, 0.889, 19.882], [-1.533, 0.889, 19.882], [1.543, 2.666, 19.882], [-1.534, 2.666, 19.882], [0.005, 0.001, 19.882], [-3.072, 1.777, 21.556], [3.082, 1.777, 21.556], [0.005, 1.777, 21.556]]}, "structure_relaxed_in_r2scan": {"lattice_angstrom": [[4.615, 2.664, 0.0], [-4.615, 2.664, 0.0], [1.542, 0.887, 37.177]], "species": ["B", "B", "B", "B", "B", "B", "Ta", "Ta", "Ta", "Si", "Si", "Si", "C", "C", "C", "Si", "Si", "Si", "C", "C", "C", "Si", "Si", "Si", "C", "C", "C", "Si", "Si", "Si", "C", "C", "C", "Si", "Si", "Si", "C", "C", "C", "Si", "Si", "Si", "C", "C", "C", "Si", "Si", "Si", "C", "C", "C", "Si", "Si", "Si", "C", "C", "C", "Si", "Si", "Si", "Ta", "Ta", "Ta", "B", "B", "B", "B", "B", "B", "Ta", "Ta", "Ta", "B", "B", "B", "B", "B", "B", "Ta", "Ta", "Ta", "B", "B", "B", "B", "B", "B", "Ta", "Ta", "Ta"], "cartesian_positions_angstrom": [[-3.077, 1.776, -14.013], [3.076, 1.776, -14.013], [-0.0, 1.776, -14.013], [1.538, 2.666, -14.016], [-0.0, 0.001, -14.016], [-1.539, 2.666, -14.016], [1.538, 0.888, -12.456], [-1.538, 0.888, -12.457], [-0.0, 3.552, -12.457], [3.076, 1.775, -10.388], [-0.0, 1.775, -10.388], [1.538, 4.439, -10.388], [1.538, 0.888, -9.744], [3.076, 3.552, -9.744], [-0.0, 3.552, -9.744], [-0.0, 3.552, -7.865], [-3.077, 3.552, -7.865], [3.076, 3.552, -7.865], [1.538, 2.664, -7.245], [-1.539, 2.664, -7.245], [-0.0, 5.329, -7.245], [-1.539, 2.664, -5.349], [-0.0, -0.001, -5.349], [1.538, 2.664, -5.349], [1.538, 0.888, -4.72], [-1.539, 0.888, -4.72], [-0.0, 3.552, -4.72], [1.538, 0.888, -2.831], [-1.538, 0.888, -2.831], [0.0, 3.553, -2.831], [0.0, 1.776, -2.204], [1.538, 4.441, -2.204], [-1.538, 4.441, -2.204], [0.0, 1.776, -0.317], [1.538, 4.441, -0.317], [-1.538, 4.441, -0.317], [-1.538, 2.664, 0.307], [0.0, 0.0, 0.307], [1.538, 2.664, 0.307], [-1.538, 2.664, 2.2], [0.0, 0.0, 2.2], [1.538, 2.664, 2.2], [0.0, 1.776, 2.831], [1.538, 4.441, 2.831], [-1.538, 4.441, 2.831], [0.001, 1.777, 4.722], [1.539, 4.441, 4.722], [-1.538, 4.441, 4.722], [1.539, 0.889, 5.348], [-1.538, 0.889, 5.348], [0.001, 3.553, 5.349], [-1.537, 0.888, 7.239], [1.54, 0.888, 7.24], [0.001, 3.553, 7.24], [1.54, 2.665, 7.858], [-1.537, 2.664, 7.858], [0.001, 0.0, 7.858], [-1.541, 2.656, 9.741], [1.549, 2.663, 9.741], [-0.002, 0.006, 9.741], [-3.076, 1.774, 11.614], [0.004, 1.776, 11.614], [-1.535, 4.437, 11.614], [-1.535, 0.886, 13.2], [1.541, 0.886, 13.202], [0.003, 3.55, 13.203], [1.542, 2.663, 13.23], [0.003, -0.001, 13.23], [-1.535, 2.663, 13.23], [-3.073, 1.773, 14.891], [3.08, 1.773, 14.891], [0.003, 1.773, 14.891], [0.003, 3.55, 16.535], [1.542, 0.886, 16.535], [-1.535, 0.886, 16.535], [1.542, 2.664, 16.524], [-1.535, 2.664, 16.524], [0.003, -0.0, 16.524], [-3.073, 1.777, 18.176], [3.08, 1.777, 18.176], [0.004, 1.777, 18.176], [0.004, 3.548, 19.844], [1.542, 0.884, 19.844], [-1.535, 0.884, 19.844], [1.542, 2.666, 19.846], [-1.535, 2.666, 19.846], [0.004, 0.002, 19.846], [-3.073, 1.776, 21.512], [3.08, 1.776, 21.512], [0.004, 1.776, 21.512]]}}], "notes_on_the_results": {"notes": ["the search could add or remove atoms at the chemical potentials given, as if from a reservoir, and the interface energy includes what that gained; had the two crystals been their only source, with pure elements left over, the same cells would give 2.74 J/m², or less if those elements reacted in turn"]}, "run_times": ["structure search with the learned potential PET-MAD, 2 runs (90 to 209 atoms): 472 to 811 s each on 16 vCPUs (AMD EPYC).", "r²SCAN relaxation in our DFT code (90 atoms): 172 s on 16 vCPUs (Intel Xeon).", "r²SCAN single point in our DFT code (90 atoms): 293 s on 16 vCPUs (Intel Xeon)."]}